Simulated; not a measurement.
{"formula": "Na4AuPu3S8", "space_group": "C2/m", "property": "plasma frequency and Fermi velocity", "method": {"name": "r²SCAN", "program": "The DFT code and BoltzTraP2 26.3.1", "known_error": "In our tests on 28 metals, its plasma frequencies missed the measured ones by 13% in the median and were mostly too high, most of all in the magnets Fe and FeSn, at 1.7 and 2.6 times the measured."}, "notes": ["BoltzTraP2 interpolated the bands from 424 irreducible k-points. The sums over the Fermi surface are at 300 K, without spin–orbit coupling. The plasma frequency is Drude's, unscreened. All electrons are taken to have one mean free path λ, which isn't calculated. Correlations that make electrons heavier are left out.", "In reality an actinide's 5f bands are much changed by spin–orbit coupling and by correlation, which are left out, so these figures are only a rough guide wherever those bands reach the Fermi level.", "These are the figures of the magnetic order that is given, and can change much with that order.", "The remaining notes are on the crystal's structure and ground state.", "A partly filled 5f shell has several states in r²SCAN, and a calculation can end in one that is up to 0.1 eV per atom above the lowest, with another gap and another ranking of the magnetic orders.", "r²SCAN puts the filled 5f levels of plutonium too high and the empty ones too low, which can close a gap, and then makes its magnetic order unreliable.", "r²SCAN can give a metal moments that are too large, or that the real one lacks, and can choose the wrong order."], "caution": "Some of these results are doubtful; see the notes after them.", "values": {"plasma_frequency_eV": 0.91, "rms_fermi_velocity_1e5_m_per_s": 1.51, "resistivity_times_mean_free_path_1e-16_ohm_m2": 93.5, "lowest_plasma_frequency_eV": 0.18, "highest_plasma_frequency_eV": 1.45, "resistivity_times_mean_free_path_along_best_axis_1e-16_ohm_m2": 37.3, "resistivity_times_mean_free_path_along_worst_axis_1e-16_ohm_m2": null, "spin_polarisation_of_current_percent": -8}, "structure": {"cell": {"a": 14.239, "b": 7.827, "c": 7.988, "beta": 123.65}, "sites": [["Na", "2a", 0, 0, 0], ["Na", "2b", 0, 0.5, 0], ["Na", "4e", 0.25, 0.25, 0], ["Au", "2c", 0, 0, 0.5], ["Pu", "2d", 0, 0.5, 0.5], ["Pu", "4f", 0.25, 0.25, 0.5], ["S", "4i", 0.2623, 0, 0.2699], ["S", "4i", 0.2743, 0, 0.7574], ["S", "8j", 0.013, 0.2291, 0.2898]], "relaxed_in": "r²SCAN", "starting_structure": "a calculated one from the Alexandria database"}, "ground_state": {"method": "r²SCAN", "program": "dft", "energy_above_hull_meV_per_atom": 65, "magnetic_order": "ferromagnetic", "kind_of_order_is_decided_in_this_method": false}, "notes_on_the_results": {"notes": ["The plasma frequency is 1.45 eV along b, 0.59 at 4° from c and 0.18 at 4° from the normal to the bc plane, with a root mean square of 0.91.", "The resistivity times λ is 37.3 × 10⁻¹⁶ Ω m² along b, 212 at 3° from c and 1800 at 3° from the normal to the bc plane, with a harmonic mean of 93.5. A product of over 999 isn't given as a value, since it is only rough, and the k-mesh's noise can make it far too low.", "The mean plasma frequency is 0.62 eV for the majority spin and 0.67 eV for the minority spin, which add in squares. In these sums the two spins have 0.18 and 0.15 states per eV and atom, with root-mean-square velocities of 1.38 and 1.65 × 10⁵ m/s. With one relaxation time, the current's spin polarisation is 8%, in favour of the minority spin.", "A plasma frequency under 0.2 eV may be mostly the k-mesh's noise.", "The remaining notes are on the crystal's structure and ground state.", "The ground state's moments on plutonium are the spins alone, without the orbital moments that spin–orbit coupling brings. The real moments on plutonium, and their order, may be quite different, or they may vanish.", "The magnetic order is undecided, since the lowest states are too close to rank with confidence.", "Spin–orbit coupling takes the ground state's density of states at the Fermi level from 0.35 to 0.47 per eV per atom."]}, "run_times": {"this_property": ["r²SCAN single point with band energies, 5 runs (16 atoms, 576 k-points, spin-polarised): from 7.9 min (bands at 320 k-points) to 14 min (bands at 164 k-points) on 32 vCPUs (Intel Xeon), summing to 50 min.", "BoltzTraP2, band interpolation and Boltzmann transport, 3 runs (16 atoms, 9 bands): from 3 s (424 irreducible k-points) to 4 s (164 irreducible k-points) on 4 vCPUs (AMD EPYC), summing to 11 s.", "Together these used 27 vCPU-hours."]}}